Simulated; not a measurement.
{"formula": "La2MgIr3Sb4", "space_group": "P-4m2", "property": "Mössbauer parameters", "of": {"nucleus": "193Ir"}, "method": {"name": "r²SCAN", "program": "dft", "known_error": "These runs use's own PAW data, which differ from the ground state's."}, "notes": ["Spin–orbit coupling is left out, which can move the gradients at and beside Ir and Sb. In our tests it moved some heavy elements' by next to nothing, and Bi's in Bi₂Se₃ by over half."], "structure": {"cell": {"a": 4.563, "c": 10.902}, "sites": [["La", "2g", 0, 0.5, 0.2569], ["Mg", "1a", 0, 0, 0], ["Ir", "1b", 0.5, 0.5, 0], ["Ir", "2g", 0, 0.5, 0.6174], ["Sb", "1c", 0.5, 0.5, 0.5], ["Sb", "1d", 0, 0, 0.5], ["Sb", "2g", 0, 0.5, 0.8579]], "relaxed_in": "r²SCAN", "starting_structure": "a calculated one from the Alexandria database"}, "values": {"sites": {"Ir1": {"isomer_shift_mm_per_s": -1.3, "quadrupole_splitting_mm_per_s": -0.87, "Vzz_1e21_V_per_m2": -5.65, "asymmetry": 0, "Vzz_axis": "along c"}, "Ir2": {"isomer_shift_mm_per_s": -0.06, "quadrupole_splitting_mm_per_s": -1.39, "Vzz_1e21_V_per_m2": -8.94, "asymmetry": 0.26, "Vzz_axis": "along c (towards a neighbouring Sb)"}}, "mean_isomer_shift_mm_per_s": -0.48}, "ground_state": {"method": "r²SCAN", "program": "dft", "energy_above_hull_meV_per_atom": 71, "magnetic_order": "none"}, "notes_on_the_results": {"notes": ["The parameters are for atoms at rest. Velocities are for the γ ray of 73 keV. The splitting has the sign of eQVzz, for the ground level's tabulated quadrupole moment Q of +751 mb (Stone, IAEA, INDC(NDS)-0833, 2021). A site's number counts its element's sites in the structure's order.", "By Löwdin's projections in the DFT code, Ir1's d orbitals hold 8.37 electrons, and dxy + dx²−y² − (dxz + dyz)/2 − dz² is +0.11, with z along the axis of Vzz; Ir2's d orbitals hold 8.25 electrons, and dxy + dx²−y² − (dxz + dyz)/2 − dz² is −0.11, with z along the axis of Vzz. These counts move charge from anions to cations, so they compare only between sites with like neighbours, and to about 0.03 electron. A positive imbalance makes Vzz more positive, but uneven p orbitals, which aren't counted, often outweigh it.", "The isomer shift is against Ir metal, from the density at the nucleus by a straight line that is fitted to the measured shifts of 7 sites. So few sites make the known error itself unsure, and five of them are complex ions, which we calculated in salts of our own choice."]}, "run_times": {"this_property": ["r²SCAN single point with electric field gradients (10 atoms, 1,690 k-points): 1.7 min on 4 vCPUs (Intel Xeon).", "r²SCAN single point with electric field gradients on a coarser k-mesh as a check (10 atoms, 784 k-points): 3.8 min on 4 vCPUs (Intel Xeon).", "r²SCAN single point (10 atoms, 384 k-points): 30 s on 4 vCPUs (AMD EPYC).", "Together these used 24 vCPU-minutes."]}}